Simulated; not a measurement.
{"formula": "AcI3", "space_group": "P6_3/m", "property": "electric field gradients and quadrupole couplings", "method": {"name": "r²SCAN+rVV10", "program": "dft", "known_error": "In our tests on 74 crystals, 83 quadrupole couplings of various elements lay typically 10% from the measured ones, and within 25% four times in five, though small ones can be far off."}, "notes": ["The gradients are for atoms at rest. Vzz is the tensor's principal value of largest size. A coupling is the size of eQVzz/h, for the isotope's tabulated quadrupole moment Q (Stone, IAEA, INDC(NDS)-0833, 2021).", "Spin–orbit coupling is left out, which can move the gradients at and beside I. In our tests it moved some heavy elements' by next to nothing, and Bi's in Bi₂Se₃ by over half.", "We haven't compared a gradient at Ac with measurement, so the known error doesn't cover it.", "The remaining notes are on the crystal's structure and ground state.", "The gap of a halide in r²SCAN+rVV10 is typically 25 to 35% too narrow, by our tests.", "With spin–orbit coupling a gap in r²SCAN+rVV10 is usually too narrow, so it needn't be nearer the real one than the gap without."], "structure": {"cell": {"a": 8.85, "c": 4.931}, "sites": [["Ac", "2c", "1/3", "2/3", 0.25], ["I", "6h", 0.3823, 0.0855, 0.25]], "relaxed_in": "r²SCAN+rVV10", "starting_structure": "a calculated one from the Alexandria database"}, "values": {"sites": {"Ac": {"Vzz_1e21_V_per_m2": -6.07, "asymmetry": 0.0}, "I": {"Vzz_1e21_V_per_m2": -12.7, "asymmetry": 0.51, "Vzz_axis": "at right angles to c", "isotope": "127I", "quadrupole_coupling_size_MHz": 211, "highest_NQR_line_MHz": 60.3}}}, "ground_state": {"method": "r²SCAN+rVV10", "program": "dft", "energy_above_hull_meV_per_atom": 0, "magnetic_order": "none"}, "notes_on_the_results": {"notes": ["By Löwdin's projections, I's p orbital along the axis of Vzz holds 1.81 electrons, and the two across it 1.71 each on average. These counts move charge from anions to cations, so they compare only between sites with like neighbours, and to about 0.03 electron. In our tests an imbalance of under 0.2 electron followed the gradient poorly."]}, "run_times": {"this_property": ["r²SCAN+rVV10 single point with electric field gradients (8 atoms, 200 k-points): 37 s on 4 vCPUs (Intel Xeon).", "r²SCAN+rVV10 single point (8 atoms, 200 k-points): 36 s on 4 vCPUs (Intel Xeon).", "Together these used 4.9 vCPU-minutes."]}}